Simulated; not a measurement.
{"formula": "Fe2O3", "space_group": "R-3c", "property": "the elastic constants, and the bulk, shear and Young's moduli", "method": {"name": "small strains, starting from the crystal as relaxed in r²SCAN", "program": "our DFT code", "run_in": "r²SCAN", "as_run": ["Our DFT code strained the relaxed crystal, in r²SCAN."], "in_general": "The cell is strained slightly along each independent direction, its atoms are relaxed, and the elastic constants are read from the stresses, in the ground state's own method and magnetic order. The moduli are Hill's means for a dense polycrystal at 0 K. They say how a perfect crystal gives at first, and nothing of when it yields or breaks. Our DFT code, VASP or ABINIT gives the forces and stresses, and our own scripts fit the constants to them. Outside our DFT code they also relax the atoms, and they correct VASP's stress for its cutoff."}, "notes": ["Our DFT code strained the relaxed crystal, in r²SCAN."], "structure": {"cell": {"a": 5.008, "c": 13.759}, "sites": [["Fe", "12c", 0, 0, 0.1443], ["O", "18e", 0.3075, 0, 0.25]], "relaxed_in": "r²SCAN", "starting_structure": "a measured one from the Crystallography Open Database"}, "values": {"bulk_modulus_in_GPa": 211, "shear_modulus_in_GPa": 87, "Young's_modulus_in_GPa": 230}, "notes_on_the_results": {"notes": ["Elastic constants in GPa (atoms relaxed under strains of about 1%, x along a and y in the plane of a and b): C₁₁ = 351, C₁₂ = 167, C₁₃ = 140, C₃₃ = 311, C₄₄ = 81.3, C₁₄ = 14.8.", "A polycrystal, by Hill's mean: bulk modulus 211 GPa, shear modulus 87.3 GPa, Young's modulus 230 GPa, Poisson's ratio 0.32."]}, "run_times": {"this_calculation": ["Our DFT code, r²SCAN relaxation in a fixed cell for the elastic constants, 5 runs (10 atoms, 6×6×6 k-mesh, spin-polarised): from 4 s (1 step) to 55 s (4 steps) on 16 vCPUs, summing to 1.9 min."]}}